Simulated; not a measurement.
{"material": "amorphous Nb₀.₈Ti₀.₂O₂.₄ on Si", "family": "amorphous insulators on silicon, germanium and other cubic channels", "design": {"channel": "Si", "host": "Nb", "guest": "Ti", "share": 0.2, "nitrogen": 0}, "what": "one cell of amorphous Nb₀.₈Ti₀.₂O₂.₄", "formula": "Nb24Ti6O72", "method": "Quenched from the melt with the learned potential PET-MAD, which also gave the vibrations, and relaxed with its cell in r²SCAN (our DFT code). The gap with vibrations is from one snapshot, so its difference from the gap at rest is noisy. A gap is at Γ. It passes over one filled level for every 20 anions, and up to as many empty ones that are spread over fewer than ten atoms. The number of empty levels that are passed over is 0 in r²SCAN, 0 in HSE06, and in dielectric-dependent PBE0 0 at rest and 1 in the snapshot. So those four gaps may not all end on the same level. With no empty level passed over in each, and the same filled ones, the gaps would be 3.47, 4.54, 5.10 and 4.61 eV. Our DFT code is version 0.2.0, and VASP is version 6.6.1, in our patched build r10. PET-MAD gives forces in two ways, as the gradient of its energy and by a quicker direct prediction, which needn't agree with it. This cell was quenched with the gradient, and the glasses in the method's own check against measurements with the direct forces. The optical permittivity is from r²SCAN in VASP.", "check_against_measurements": {"summary": "This method failed its check, against internal photoemission from one group on 12 channels and photoemission from seven groups on silicon. Between channels, a change in the insulator's conduction edge over the channel's valence edge was 0.68 eV off (root mean square), where 0.5 was allowed and predicting no change gives 0.70. A change of insulator was 0.69 eV off for electrons, against 0.64, and 0.87 for holes, against 0.92. Without silica, both were about twice as far off as predicting no change. Against internal photoemission, the conduction edges of insulators other than silica lay 0.5 eV too low on silicon, on average, and 0.5 eV too high on germanium. Barriers for holes were 0.7 eV too high on average, and Al₂O₃'s and HfO₂'s on silicon 0.9 to 2.3 eV too high. Nine of the alloy channels weren't compared, SiGe among them. The channel's gap, which the barrier for electrons subtracts, is unchecked, as are the density, the permittivity and the bonds.", "properties": {}}, "caveats": ["By our own rule, a cell is partly crystallised if its cations' strongest Bragg peak is over half a perfect crystal's. Glassy ones have 0.15 to 0.4 of it, and some lie between.", "The hybrid's gaps of these glasses can miss those of real films by about 2 eV either way. Silica's is 9.9 eV against a measured 8.9 (Afanas'ev and Stesmans, 2000)."], "quench_ps": 14.4, "partly_crystallised": false, "density_g_cm3": 3.839, "optical_permittivity_zz": 4.395, "gap_ev": {"r2scan": 3.47, "hse06": 4.539, "dielectric_dependent_pbe0": 5.098, "dielectric_dependent_pbe0_with_vibrations": 4.719}, "cations": {"Nb": {"anions_around": 5.542, "median_bond_angstrom": 1.957}, "Ti": {"anions_around": 5.167, "median_bond_angstrom": 1.926}}, "largest_force_left_ev_angstrom": 0.032, "structure_from_learned_potential": {"lattice_angstrom": [[11.864, 0.0, 0.0], [0.0, 11.864, 0.0], [0.0, 0.0, 11.864]], "sites_fractional": [["O", 0.6305, 0.5327, 0.4888], ["Nb", 0.4485, 0.9185, 0.2636], ["Nb", 0.1562, 0.1931, 0.6129], ["Nb", 0.0827, 0.7758, 0.3337], ["O", 0.4784, 0.0045, 0.6005], ["O", 0.7427, 0.1602, 0.0452], ["O", 0.0132, 0.1866, 0.3145], ["Nb", 0.6293, 0.3274, 0.7492], ["Nb", 0.1004, 0.3254, 0.8943], ["O", 0.6239, 0.914, 0.252], ["O", 0.0955, 0.8382, 0.4967], ["O", 0.0151, 0.6407, 0.393], ["Nb", 0.3098, 0.1292, 0.3569], ["Ti", 0.7291, 0.4065, 0.4921], ["O", 0.7965, 0.0148, 0.627], ["O", 0.7415, 0.2596, 0.8679], ["O", 0.1738, 0.0118, 0.6781], ["O", 0.4874, 0.0058, 0.1222], ["Nb", 0.4925, 0.5718, 0.4234], ["O", 0.367, 0.5474, 0.2984], ["Ti", 0.6375, 0.0151, 0.6418], ["Nb", 0.6924, 0.1004, 0.888], ["O", 0.4227, 0.6725, 0.5251], ["O", 0.316, 0.8758, 0.6097], ["O", 0.4676, 0.741, 0.7143], ["O", 0.4966, 0.3257, 0.6677], ["O", 0.331, 0.482, 0.6517], ["O", 0.2096, 0.3158, 0.5345], ["O", 0.6268, 0.3323, 0.3989], ["Nb", 0.087, 0.2873, 0.2056], ["O", 0.0436, 0.5879, 0.0231], ["O", 0.3015, 0.9835, 0.2816], ["Ti", 0.3691, 0.3425, 0.5697], ["O", 0.0972, 0.2685, 0.7399], ["O", 0.0093, 0.845, 0.7257], ["O", 0.8664, 0.0359, 0.385], ["O", 0.9202, 0.7955, 0.9765], ["Nb", 0.8229, 0.2973, 0.0221], ["O", 0.3133, 0.1838, 0.6666], ["O", 0.1821, 0.1793, 0.918], ["O", 0.2228, 0.0944, 0.476], ["O", 0.2941, 0.6021, 0.0825], ["Nb", 0.968, 0.0465, 0.256], ["O", 0.4701, 0.8619, 0.4127], ["O", 0.8443, 0.9934, 0.1659], ["O", 0.2158, 0.7376, 0.2942], ["Nb", 0.6491, 0.5468, 0.976], ["O", 0.8357, 0.0254, 0.8644], ["O", 0.7764, 0.6294, 0.0233], ["Nb", 0.4599, 0.9872, 0.9632], ["O", 0.1725, 0.7485, 0.9196], ["O", 0.0691, 0.4186, 0.2846], ["Ti", 0.3398, 0.0288, 0.679], ["O", 0.0661, 0.941, 0.3025], ["O", 0.414, 0.7892, 0.178], ["O", 0.9241, 0.2876, 0.1403], ["O", 0.6008, 0.4341, 0.8643], ["O", 0.9887, 0.7607, 0.1962], ["O", 0.7229, 0.4009, 0.6532], ["Nb", 0.9074, 0.8818, 0.8479], ["O", 0.624, 0.9686, 0.7953], ["O", 0.6615, 0.1488, 0.2545], ["O", 0.6419, 0.1572, 0.7265], ["O", 0.0535, 0.9698, 0.9118], ["O", 0.2336, 0.2288, 0.2595], ["Nb", 0.686, 0.0184, 0.1569], ["Nb", 0.4218, 0.6295, 0.1826], ["Nb", 0.1448, 0.8536, 0.6389], ["O", 0.8086, 0.2582, 0.5105], ["O", 0.2034, 0.701, 0.6718], ["O", 0.8883, 0.5618, 0.2044], ["Nb", 0.2021, 0.6109, 0.9541], ["O", 0.0741, 0.0964, 0.1244], ["O", 0.4703, 0.0824, 0.3206], ["Nb", 0.3416, 0.6286, 0.6969], ["O", 0.0089, 0.1356, 0.5654], ["Nb", 0.6041, 0.7978, 0.7941], ["O", 0.4188, 0.2218, 0.4518], ["O", 0.6618, 0.9732, 0.0057], ["Nb", 0.5804, 0.1823, 0.3889], ["O", 0.5308, 0.1251, 0.9279], ["O", 0.3347, 0.6022, 0.8486], ["Nb", 0.9274, 0.667, 0.0839], ["O", 0.5504, 0.6423, 0.2926], ["O", 0.1297, 0.3318, 0.0602], ["O", 0.9456, 0.3323, 0.9175], ["O", 0.425, 0.4316, 0.4646], ["O", 0.3761, 0.001, 0.8173], ["O", 0.1566, 0.4658, 0.8688], ["Ti", 0.4645, 0.839, 0.5643], ["O", 0.617, 0.8498, 0.6245], ["O", 0.7295, 0.4162, 0.0482], ["O", 0.2988, 0.984, 0.0151], ["Nb", 0.8596, 0.1144, 0.5215], ["Ti", 0.9549, 0.5173, 0.3308], ["Nb", 0.155, 0.0471, 0.9935], ["O", 0.5082, 0.8394, 0.9196], ["O", 0.6527, 0.0977, 0.4946], ["O", 0.5298, 0.5667, 0.0732], ["O", 0.8508, 0.4634, 0.4263], ["O", 0.6267, 0.6535, 0.8563], ["O", 0.7741, 0.8117, 0.799]]}, "structure_after_r2scan": {"lattice_angstrom": [[11.119, 0.447, 0.031], [0.447, 11.82, -0.341], [0.031, -0.341, 12.102]], "sites_fractional": [["O", 0.6426, 0.5537, 0.509], ["Nb", 0.4887, 0.9069, 0.2756], ["Nb", 0.1476, 0.1946, 0.6241], ["Nb", 0.0956, 0.7713, 0.3266], ["O", 0.4747, 0.9891, 0.6161], ["O", 0.7354, 0.1649, 0.0477], ["O", 0.0206, 0.1865, 0.3064], ["Nb", 0.635, 0.3201, 0.7455], ["Nb", 0.1051, 0.3279, 0.9056], ["O", 0.6669, 0.9203, 0.2544], ["O", 0.0858, 0.8556, 0.4739], ["O", 0.0292, 0.6473, 0.3955], ["Nb", 0.3232, 0.1286, 0.363], ["Ti", 0.7331, 0.4154, 0.5015], ["O", 0.8156, 0.9982, 0.6122], ["O", 0.7522, 0.2515, 0.872], ["O", 0.1624, 0.0207, 0.6675], ["O", 0.5074, 0.0203, 0.1403], ["Nb", 0.4953, 0.5451, 0.4281], ["O", 0.3163, 0.4929, 0.1696], ["Ti", 0.6498, 0.0036, 0.6424], ["Nb", 0.7037, 0.0934, 0.8893], ["O", 0.4181, 0.6704, 0.5205], ["O", 0.315, 0.8563, 0.6343], ["O", 0.4884, 0.7326, 0.7072], ["O", 0.5029, 0.3254, 0.6538], ["O", 0.3488, 0.5028, 0.6587], ["O", 0.2032, 0.327, 0.5631], ["O", 0.5938, 0.3763, 0.4097], ["Nb", 0.0965, 0.2852, 0.2045], ["O", 0.0212, 0.5862, 0.0285], ["O", 0.3265, 0.9799, 0.2978], ["Ti", 0.3588, 0.3625, 0.5652], ["O", 0.0841, 0.2766, 0.7505], ["O", 0.0035, 0.8632, 0.7135], ["O", 0.893, 0.0243, 0.3801], ["O", 0.9015, 0.8024, 0.0095], ["Nb", 0.8126, 0.3023, 0.0279], ["O", 0.3086, 0.17, 0.687], ["O", 0.1798, 0.1728, 0.9112], ["O", 0.2201, 0.1138, 0.476], ["O", 0.2431, 0.684, 0.0541], ["Nb", 0.9934, 0.0432, 0.2421], ["O", 0.5026, 0.8455, 0.4202], ["O", 0.8619, 0.0052, 0.1569], ["O", 0.2433, 0.7078, 0.2831], ["Nb", 0.6271, 0.5527, 0.9716], ["O", 0.8533, 0.009, 0.8738], ["O", 0.7459, 0.6373, 0.0457], ["Nb", 0.4776, 0.9836, 0.979], ["O", 0.0584, 0.7144, 0.8616], ["O", 0.0787, 0.42, 0.2876], ["Ti", 0.3326, 0.018, 0.7054], ["O", 0.1029, 0.9291, 0.2756], ["O", 0.456, 0.7901, 0.1852], ["O", 0.9224, 0.2932, 0.1416], ["O", 0.5907, 0.4291, 0.8591], ["O", 0.9796, 0.7605, 0.2154], ["O", 0.742, 0.3814, 0.6536], ["Nb", 0.934, 0.8521, 0.8692], ["O", 0.6371, 0.961, 0.793], ["O", 0.6661, 0.1697, 0.2621], ["O", 0.6491, 0.1485, 0.7335], ["O", 0.0848, 0.9363, 0.9217], ["O", 0.2525, 0.222, 0.2555], ["Nb", 0.6875, 0.0342, 0.1576], ["Nb", 0.3612, 0.6274, 0.1673], ["Nb", 0.1304, 0.8595, 0.6197], ["O", 0.7665, 0.2485, 0.4609], ["O", 0.177, 0.6991, 0.6347], ["O", 0.8752, 0.5706, 0.2268], ["Nb", 0.1718, 0.6239, 0.9284], ["O", 0.0897, 0.0963, 0.1125], ["O", 0.4989, 0.0795, 0.354], ["Nb", 0.335, 0.656, 0.679], ["O", 0.9859, 0.1629, 0.5674], ["Nb", 0.626, 0.7865, 0.7903], ["O", 0.4221, 0.2428, 0.456], ["O", 0.6698, 0.9726, 0.0057], ["Nb", 0.5965, 0.205, 0.4033], ["O", 0.5243, 0.12, 0.9309], ["O", 0.3008, 0.658, 0.8324], ["Nb", 0.9018, 0.6689, 0.1018], ["O", 0.4896, 0.5946, 0.2895], ["O", 0.1403, 0.3266, 0.0638], ["O", 0.9425, 0.3515, 0.9342], ["O", 0.3664, 0.4568, 0.4511], ["O", 0.3477, 0.9963, 0.8499], ["O", 0.1794, 0.4625, 0.8836], ["Ti", 0.4826, 0.8269, 0.566], ["O", 0.6412, 0.8371, 0.6215], ["O", 0.7036, 0.4236, 0.0544], ["O", 0.3189, 0.9746, 0.0493], ["Nb", 0.8475, 0.1045, 0.5081], ["Ti", 0.958, 0.5242, 0.3426], ["Nb", 0.1808, 0.0379, 0.9839], ["O", 0.5258, 0.8347, 0.9155], ["O", 0.6531, 0.0955, 0.5103], ["O", 0.4869, 0.5932, 0.0428], ["O", 0.8681, 0.4584, 0.444], ["O", 0.6463, 0.6389, 0.8452], ["O", 0.7999, 0.7897, 0.8026]]}, "run_times": ["r²SCAN and HSE06 on the channel's crystal in our DFT code (8 atoms): 26 s on 16 vCPUs (Intel Xeon).", "melt and quench of the insulator on the channel with PET-MAD, 10 runs (223 atoms): 763 to 1,751 s each on 16 vCPUs (AMD EPYC, Intel Xeon).", "r²SCAN relaxation of the stack in our DFT code, 10 runs (223 atoms): 182 to 575 s each on 16 vCPUs (AMD EPYC, Intel Xeon).", "melt, quench and vibrations of the glass with PET-MAD, on its energy's gradient, 6 runs (102 atoms): 1,622 to 1,742 s each on 4 vCPUs (Intel Xeon).", "r²SCAN relaxation of the glass in our DFT code, 6 runs (102 atoms): 214 to 2,895 s each on 16 vCPUs (AMD EPYC, Intel Xeon).", "levels of the glass in our DFT code, once with HSE06 and twice with dielectric-dependent PBE0, 6 runs (102 atoms): 273 to 605 s each on 16 vCPUs (AMD EPYC, Intel Xeon)."]}